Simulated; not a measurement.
{"film": "densified amorphous SiO₂", "guest": "Cu", "charge": "0", "method": "Plane-wave PAW DFT in our DFT code, at Γ, in fixed periodic cells with one added atom of the guest. Many starts were proposed by a learned potential, and r²SCAN found every structure here, with a cutoff of 330 eV, coarse grids and a held total spin. Energies are single points at those structures, with a free spin and the program's search for lower electronic states, in r²SCAN, r²SCAN+rVV10 and PBEsol at 570 eV, and in HSE06 and DD-PBE0 at 510 eV. (The cutoffs are smooth, and the program's warnings quote their upper ends, 10% higher.) Another method may prefer another site, spin or path than r²SCAN's. DD-PBE0 is PBE0 with 1/ε∞ of exact exchange, here 0.43. A full shell with a wide gap was tested for a magnetic state only in r²SCAN. There is no spin–orbit coupling, and no thermal or zero-point term. A cell's highest filled and lowest empty Kohn–Sham levels are given where they lie at the guest, shifted for its images, which can put them outside the gap.", "cells": "The film is modelled by 5 periodic cells, with no surface, which were chosen from 12 for a low energy and a wide gap. Each was built from chosen groups, with no dangling bond, by Wooten, Winer and Weaire's bond switching on our own rough springs, at a chosen 2.7 g/cm³, so its chemistry is assumed, and a deposited film has more defects. The learned potential PET-MAD-S 1.6 then relaxed each, with or without a brief anneal, and kept whichever of 40 or more local disturbances lowered it, and r²SCAN+rVV10 relaxed it to zero stress. This record uses 2 of them.", "check_against_measurements": "This film and charge haven't been checked. In the method's main check, which it missed, singly charged ions' barriers in SiO₂ and As₂Se₃ were about a quarter too low. Six looser comparisons were from 56% too low to 31% too high, and four disputed or doubtful measurements were missed by factors of 2 to 9.", "known_errors": "Cells' barriers scatter by a median 21% of their mean. A missed chain leaves a barrier too high, and a missed site too low. Searched twice as hard from another seed, 11 barriers under 2.8 eV moved by a mean of 7% (37% at worst). Higher ones are usually too high: 11 moved by a mean of 12% (39% at worst), mostly downwards. The RPA, at r²SCAN's structures, differed from 113 full shells' barriers by a mean of 4%, and VASP's r²SCAN from 14 barriers by 1%. In cells four times as large, 9 barriers at charge +1 moved by a mean of 1.4%, and 3 other saddles weren't found again. Real films have rarer and deeper traps, and other defects, than a few small cells do.", "film_alone": {"atoms_in_a_cell": {"Si": 40, "O": 80}, "density_g_per_cm3": 2.57, "r²SCAN_permittivity_at_Γ_as_a_median_of_three_cells": {"static": 4.32, "optical": 2.33}, "gap_at_Γ_eV": {"r²SCAN": 6.37, "r²SCAN+rVV10": 6.26, "PBEsol": 5.62, "HSE06": 7.54, "DD-PBE0": 10.23}}, "definitions": "A cell's barrier is the highest top on the lowest chain of hops found that takes the guest from its lowest site to a site at least 10 Å away, and counts from the lowest site. The search, in r²SCAN, pulled the guest from the low sites in many directions, ran elastic bands between some of them, converged the saddles that mattered, and relaxed to both sides of each. The other methods were run only at the first site and r²SCAN's one or two highest tops, so they can miss their own highest. It's that atom's own barrier, with no field and no other defect. The charge is the whole cell's, and the barrier has no correction for its images. The film's strain energy is that of its atoms as they stand, with the guest taken away, over the untouched film. Its lasting change compares the last site with the first, each emptied and relaxed. Two of the film's atoms count as bonded up to 0.33 Å over their covalent radii's sum, unless both are Si, Ge, B or P and they share two or more N, O or C neighbours. A bond is listed as broken or made only if their distance also changes by over 0.5 Å, and a metal's contacts with metals, Si or Ge aren't listed.", "this_charge's_mean_energy_over_the_stablest_at_mid-gap_eV": {"r²SCAN": 1.29, "HSE06": 1.82}, "mean_barrier_eV": {"r²SCAN": 0.99, "r²SCAN+rVV10": 0.97, "PBEsol": 0.77, "HSE06": 0.92, "DD-PBE0": 1.05}, "methods_spread_percent_of_r²SCAN's": 28, "methods_agree_on_the_cells'_order": true, "rates": {"about": "log₁₀ of the rate a second of such a move, from each method's mean barrier, with an assumed prefactor of 10¹³ a second, no field, and the film and the charge unchanged. An error of 0.2 eV is 1.5 powers of ten at 400 °C.", "100 °C": {"r²SCAN": -0.4, "r²SCAN+rVV10": -0.1, "PBEsol": 2.6, "HSE06": 0.6, "DD-PBE0": -1.2, "r²SCAN's_slowest_and_fastest_cells": [-3.5, 2.7]}, "400 °C": {"r²SCAN": 5.6, "r²SCAN+rVV10": 5.7, "PBEsol": 7.2, "HSE06": 6.1, "DD-PBE0": 5.1, "r²SCAN's_slowest_and_fastest_cells": [3.9, 7.3]}}, "by_cell": {"cell 1": {"search": "246 pulls and 12 bands met 69 sites and 13 converged saddles, in 6,955 force calls, of which the last 3,676 gained little or nothing.", "barrier_eV": {"r²SCAN": 1.22, "r²SCAN+rVV10": 1.19, "PBEsol": 0.92, "HSE06": 1.1, "DD-PBE0": 1.25}, "r²SCAN": {"lowest_site": {"film's_bonds_changed": {"broken": {"Si–O": 1}}, "neighbours_Å": "O 1.83, O 2.20, Si 2.28, O 2.56", "guest's_Bader_charge_e": 0.6, "cell's_moment_μB": 1.0, "guest's_Hirshfeld_moment_μB": 0.53, "highest_filled_level": {"over_the_film's_valence_edge_eV": 2.26, "share_on_the_guest": 0.4}, "lowest_empty_level": {"over_the_film's_valence_edge_eV": 3.57, "share_on_the_guest": 0.53}, "film's_strain_energy_eV": 5.26, "atoms_within_3.6_Å_of_the_guest_xyz": "O -0.34 0.53 -1.72; O -2.04 0.70 0.45; Si 2.12 -0.75 0.33; O 1.04 2.12 0.98; O -1.19 -0.35 2.56; Si 0.80 0.25 -2.80; O 2.65 0.17 1.62; Si -2.57 -0.09 1.78; O -1.01 3.06 -0.34; O 2.15 -2.31 0.73; Si -2.35 2.27 -0.01; O 1.34 -1.29 -2.72; O -1.24 -3.09 0.48; Si 0.51 3.38 0.08; Si 2.38 1.74 1.84; O 3.38 -0.55 -0.72; O 2.01 1.32 -2.68"}, "highest_top": {"distance_from_the_lowest_site_Å": 8.0, "film's_bonds_changed_since_then": {"made": {"Si–O": 1}}, "neighbours_Å": "O 2.06, O 2.18", "guest's_Bader_charge_e": 0.29, "cell's_moment_μB": 1.0, "guest's_Hirshfeld_moment_μB": 0.38, "highest_filled_level": {"over_the_film's_valence_edge_eV": 5.4, "share_on_the_guest": 0.41}, "film's_strain_energy_eV": 0.26, "atoms_within_3.6_Å_of_the_guest_xyz": "O 0.64 1.95 -0.18; O -0.52 -1.65 1.33; O 1.17 -1.19 -2.01; O -2.28 0.32 1.43; Si -0.18 2.39 -1.55; Si -0.62 -2.79 0.13; Si -1.65 -0.94 2.24; O -1.59 -2.33 -1.06; O 0.46 1.43 -2.71; Si 2.03 -2.18 -1.03; Si 1.48 0.17 -2.86; O 0.91 -3.10 -0.32; O 2.93 -1.43 0.08; O -1.80 2.32 -1.50; Si 1.95 2.67 0.48"}, "hops": [{"top_eV": 0.9, "neighbours_at_the_top_Å": "O 2.05, O 2.12", "next_site_eV": 0.12, "neighbours_there_Å": "O 1.96, O 2.02, Si 2.29", "guest_moves_Å": 1.4, "film's_largest_move_Å": 1.8, "lesser_sites_passed": 1}, {"top_eV": 1.0, "neighbours_at_the_top_Å": "O 2.19, O 2.38, Si 2.88", "next_site_eV": 0.56, "neighbours_there_Å": "O 2.30", "guest_moves_Å": 5.8, "film's_largest_move_Å": 0.6, "lesser_sites_passed": 4}, {"top_eV": 1.22, "neighbours_at_the_top_Å": "O 2.06, O 2.18", "next_site_eV": 0.77, "neighbours_there_Å": "O 2.13, Si 2.41, O 2.50", "guest_moves_Å": 4.4, "film's_largest_move_Å": 0.4}, {"top_eV": 1.1, "neighbours_at_the_top_Å": "O 2.30, O 2.38, Si 2.64", "next_site_eV": 0.78, "neighbours_there_Å": "O 2.12, O 2.44, Si 2.56", "guest_moves_Å": 3.0, "film's_largest_move_Å": 0.4}], "film's_bonds_changed_at_the_end": {"made": {"Si–O": 1}}, "lasting_change_in_the_film_eV": 0.0}}, "cell 2": {"search": "132 pulls and 11 bands met 47 sites and 16 converged saddles, in 3,647 force calls, until nothing was left to try.", "barrier_eV": {"r²SCAN": 0.76, "r²SCAN+rVV10": 0.75, "PBEsol": 0.61, "HSE06": 0.74, "DD-PBE0": 0.86}, "r²SCAN": {"lowest_site": {"film's_bonds_changed": {"broken": {"Si–O": 1}}, "neighbours_Å": "O 1.80, Si 2.23, O 2.25, O 2.27", "guest's_Bader_charge_e": 0.6, "cell's_moment_μB": 1.0, "guest's_Hirshfeld_moment_μB": 0.51, "highest_filled_level": {"over_the_film's_valence_edge_eV": 2.58, "share_on_the_guest": 0.39}, "lowest_empty_level": {"over_the_film's_valence_edge_eV": 3.84, "share_on_the_guest": 0.51}, "film's_strain_energy_eV": 5.42, "atoms_within_3.6_Å_of_the_guest_xyz": "O 1.22 -0.72 -1.11; Si 0.53 1.98 0.89; O -1.75 -0.50 -1.33; O -1.96 -0.36 1.08; O -1.03 2.51 1.17; Si -2.95 -0.29 -0.24; Si 2.55 -0.29 -1.85; Si -1.61 -0.48 2.69; O 1.31 1.95 2.32; Si -1.50 -0.54 -2.93; O -0.36 -1.43 3.00; O 1.32 3.09 -0.04; O -0.24 0.31 -3.44; O 1.83 -2.28 1.90"}, "highest_top": {"distance_from_the_lowest_site_Å": 6.9, "film's_bonds_changed_since_then": {"made": {"Si–O": 1}}, "neighbours_Å": "O 2.13, O 2.33, Si 2.46", "guest's_Bader_charge_e": 0.24, "cell's_moment_μB": 1.0, "guest's_Hirshfeld_moment_μB": 0.44, "highest_filled_level": {"over_the_film's_valence_edge_eV": 4.31, "share_on_the_guest": 0.5}, "lowest_empty_level": {"over_the_film's_valence_edge_eV": 5.41, "share_on_the_guest": 0.4}, "film's_strain_energy_eV": 0.68, "atoms_within_3.6_Å_of_the_guest_xyz": "O 0.08 -2.13 -0.02; O -1.68 1.04 -1.23; Si 1.76 -1.72 -0.16; O -2.35 -0.15 1.06; O 2.54 -0.59 -1.02; Si -2.89 0.84 -0.15; O 0.70 2.49 1.56; Si -0.90 2.37 -1.85; O 2.38 -1.68 1.37; Si -0.34 -2.98 1.32; O 0.03 3.20 -0.85; O 0.15 -2.14 2.62; O 0.28 1.87 -2.84"}, "hops": [{"top_eV": 0.76, "neighbours_at_the_top_Å": "O 1.97, O 2.04, Si 2.33", "next_site_eV": 0.51, "neighbours_there_Å": "O 2.09, Si 2.39, O 2.45, O 2.50", "guest_moves_Å": 1.2, "film's_largest_move_Å": 1.6, "lesser_sites_passed": 2}, {"top_eV": 0.67, "neighbours_at_the_top_Å": "O 2.17, O 2.50, O 2.52", "next_site_eV": 0.35, "neighbours_there_Å": "O 2.16", "guest_moves_Å": 1.7, "film's_largest_move_Å": 0.6}, {"top_eV": 0.69, "neighbours_at_the_top_Å": "O 2.02, O 2.48", "next_site_eV": 0.33, "neighbours_there_Å": "O 2.12, O 2.43, Si 2.45", "guest_moves_Å": 3.4, "film's_largest_move_Å": 0.3, "lesser_sites_passed": 1}, {"top_eV": 0.56, "neighbours_at_the_top_Å": "O 2.12, O 2.43, Si 2.84", "next_site_eV": 0.26, "neighbours_there_Å": "O 2.15", "guest_moves_Å": 4.1, "film's_largest_move_Å": 0.4, "lesser_sites_passed": 2}, {"top_eV": 0.76, "neighbours_at_the_top_Å": "O 2.13, O 2.33, Si 2.46", "next_site_eV": 0.46, "neighbours_there_Å": "O 2.19", "guest_moves_Å": 5.2, "film's_largest_move_Å": 0.1, "lesser_sites_passed": 3}, {"top_eV": 0.7, "neighbours_at_the_top_Å": "O 2.10, O 2.48, Si 2.67", "next_site_eV": 0.59, "neighbours_there_Å": "O 2.09, O 2.26, Si 2.45", "guest_moves_Å": 4.1, "film's_largest_move_Å": 0.5, "lesser_sites_passed": 1}], "film's_bonds_changed_at_the_end": {"made": {"Si–O": 1}}, "lasting_change_in_the_film_eV": 0.0}}}, "run_times": ["further relaxations at one charge, in r²SCAN at the searches' cutoff, in our DFT code, 2 runs (121 atoms): 83 to 85 s each on one H200.", "a stretch of the search for hops, in r²SCAN at the searches' cutoff, in our DFT code, 2 runs (121 atoms): 744 to 1,325 s each on one H200.", "bands that could complete a lower chain, in r²SCAN at the searches' cutoff, in our DFT code (121 atoms): 23 s on one H100.", "single points in r²SCAN, with the search for lower states, in our DFT code, 6 runs (120 to 121 atoms): 196 to 1,020 s each on 8 vCPUs (AMD EPYC, Intel Xeon).", "single points in r²SCAN, then r²SCAN+rVV10, then PBEsol, with the search for lower states, in our DFT code, 6 runs (121 atoms): 210 to 436 s each on 8 vCPUs (AMD EPYC, Intel Xeon).", "single points in HSE06, then DD-PBE0, with the search for lower states, in our DFT code, 6 runs (121 atoms): 24 to 44 s each on one H200.", "relaxations of the film with the guest taken out, in r²SCAN at the searches' cutoff, in our DFT code, 2 runs (120 atoms): 133 to 158 s each on 4 vCPUs (AMD EPYC)."]}